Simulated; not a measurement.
{"formula": "Ca5Ga2As6", "space_group": "Pbam", "property": "relaxed structure and formation energy", "method": {"name": "r²SCAN", "program": "dft", "known_error": "On compounds other than oxides and halides in our tests, it missed measured formation enthalpies by 0.06 eV per atom and volumes by 1.6% on average. Its competing phases and elements may have used any of our builds. Put on one zero, their energies agreed within 0.13 meV per atom in nine of ten, but about one magnetic run in fifty ended in another state."}, "notes": ["A learned potential took the relaxation's first steps, and DFT finished it. No distortion of lower symmetry was looked for, except any that an order of spins or orbitals brings, so the crystal may be unstable against one.", "The hull is built from a list of measured and predicted phases of these elements, in the same method. Most of those were relaxed by a learned potential and then loosely by DFT, which in a few left the potential's cell as it was.", "A label such as Ca1 counts that element's sites, in the structure's order.", "The formation energy is relative to fcc Ca, α-Ga and black As (not its usual form).", "Our list of phases has no other structure of this formula, so none was compared."], "caution": "Some of these results are doubtful; see the notes after them.", "values": {"formation_energy_eV_per_atom": -1.132, "energy_above_hull_meV_per_atom": 0, "cohesive_energy_eV_per_atom": 3.69, "band_gap_eV": 0.38, "gap_is_direct": true, "least_direct_gap_eV": 0.38, "density_g_per_cm3": 4.22, "volume_Å3_per_atom": 23.89, "magnetic_order": "none", "dimensions_of_bonding": 3, "is_polar": false, "nearest_neighbours_Å": {"Ga–As": 2.47, "As–As": 2.49, "Ca–As": 2.98}, "neighbours": {"Ca1 and Ca2": "6 As at 2.98 to 3.02 Å [CaAs₆ octahedron, angles 87 to 93°]", "Ca3": "7 As at 3.03 to 3.20 Å", "Ga": "4 As (1 at 2.47, 2 at 2.50 and 1 at 2.68 Å) [GaAs₄ tetrahedron]", "As1": "2 Ga at 2.50 Å (112° apart) and 4 Ca at 2.98 to 3.18 Å", "As2": "1 As at 2.49 Å, 1 Ga at 2.68 Å (As–As–Ga 116°) and 6 Ca (2 at 3.02, 2 at 3.07 and 2 at 3.20 Å)", "As3": "1 Ga at 2.47 Å and 6 Ca (2 at 3.00, 2 at 3.02 and 2 at 3.03 Å)"}, "shortest_distances_of_other_pairs_Å": {"Ca–Ga": 3.33, "Ca–Ca": 3.47}, "lowest_mixture_of_other_formulas": [{"formula": "Ca3Ga2As4", "space_group": "Pnnm", "share_of_atoms": 0.692, "formation_energy_eV_per_atom": -1.039, "structure_is_by_analogy": true}, {"formula": "CaAs", "space_group": "P-62m", "share_of_atoms": 0.308, "formation_energy_eV_per_atom": -1.288, "structure_is_from": "the Materials Project"}], "energy_above_that_mixture_meV_per_atom": -16}, "measured": ["Measured at an unlisted temperature: a = 11.357 Å, b = 13.224 Å and c = 4.138 Å (Verdier et al., Acta Crystallographica B 32, 726, 1976; COD 2107209). The relaxed volume is 0.1% smaller. In the measured cell, the relaxed fractional coordinates put every atom within 0.02 Å of its measured place.", "Measured: density 4.218 g/cm³ (orthorhombic, X-ray density).", "Measured: density 4.11 g/cm³ (orthorhombic, directly measured).", "Measured: volume 23.90 Å³/atom (diffraction)."], "structure": {"cell": {"a": 11.38, "b": 13.171, "c": 4.144}, "sites": [["Ca", "2a", 0, 0, 0], ["Ca", "4g", 0.0888, 0.2518, 0], ["Ca", "4g", 0.175, 0.5145, 0], ["Ga", "4h", 0.1723, 0.7121, 0.5], ["As", "4g", 0.1613, 0.8185, 0], ["As", "4h", 0.019, 0.407, 0.5], ["As", "4h", 0.1561, 0.0976, 0.5]], "relaxed_in": "r²SCAN", "before_relaxation": {"source": "a measured one from the Crystallography Open Database", "space_group": "Pbam", "cell": {"a": 11.357, "b": 13.224, "c": 4.138}, "sites": [["Ca", "2a", 0, 0, 0], ["Ca", "4g", 0.0893, 0.2515, 0], ["Ca", "4g", 0.1755, 0.5135, 0], ["Ga", "4h", 0.1725, 0.7132, 0.5], ["As", "4g", 0.1609, 0.8186, 0], ["As", "4h", 0.0189, 0.4073, 0.5], ["As", "4h", 0.1559, 0.0977, 0.5]]}}, "notes_on_the_results": {"notes": ["With a gap as narrow as this crystal's, r²SCAN can put the wrong valley lowest, as it does in Ge.", "Through its 6 As, Ca1 shares faces with 4 Ca, edges with 2 Ca, and corners with 10 Ca (Ca–As–Ca 128 to 145°) and 8 Ga. Through its 6 As, Ca2 shares faces with 2 Ca, edges with 4 Ca and 4 Ga, and corners with 12 Ca (Ca–As–Ca 128 to 151°). Through its 7 As, Ca3 shares faces with 5 Ca, edges with 4 Ca and 2 Ga, and corners with 9 Ca and 4 Ga. Through its 4 As, Ga shares edges with 6 Ca, and corners with 8 Ca and 2 Ga (Ga–As–Ga 112°).", "The relaxed crystal is itself among the listed phases, one from the Materials Project, and the Materials Project or the COD lists a sample in its space group.", "No moments survive from a start with parallel spins.", "The band gap is direct, at a point near k = (0, 0.44, 0). Here k is in the reciprocal axes of the conventional cell.", "In r²SCAN, a gap as narrow as this crystal's is often half the real one, or less."]}, "run_times": {"relaxation_and_ground_state": ["The learned potential PET-MAD, first guess at the structure, which DFT may not use (26 atoms): 11 s on 4 vCPUs (AMD EPYC).", "r²SCAN single point (26 atoms, 20 k-points, spin-polarised): 46 s on 4 vCPUs (AMD EPYC).", "r²SCAN single point (26 atoms, 72 k-points): 16 s on 16 vCPUs (AMD EPYC).", "r²SCAN relaxation (26 atoms, 32 k-points, 5 steps): 22 s on 16 vCPUs (AMD EPYC).", "r²SCAN single point with band energies, 3 runs (26 atoms, 40 k-points): from 15 s (bands at 13 k-points) to 35 s (bands at 74 k-points) on 16 vCPUs (AMD EPYC), summing to 66 s.", "Together these used 32 vCPU-minutes."]}}